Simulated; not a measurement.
{"formula": "CaZn2Ti2O7", "space_group": "Imm2", "property": "dielectric response", "method": {"name": "r²SCAN perturbation theory, at 0 K", "program": "dft", "known_error": "In our tests against measurements, in r²SCAN, electronic permittivities under 5, in transition metals' compounds, were typically 10% off (4 crystals), and static ones under 20 were 4% off (85, mostly measured at room temperature)."}, "notes": ["The indices and the reflectance, at normal incidence, hold well below the gap and above the vibrations, and the polarisability is by Clausius and Mossotti's relation. A single permittivity is a mean over directions, and the single index and the reflectance follow from the mean electronic permittivity. The principal indices are listed lowest first, and the birefringence is their spread.", "Tensors have x along a and y in the plane of a and b, and a Born tensor is that of the atom at its site's listed position, with a row for each direction of the field. An element's sites are numbered in the structure's order.", "The listed frequencies are harmonic, at Γ and transverse, with each degenerate set given once. Stability away from Γ wasn't calculated.", "The static permittivity is for a cell that keeps its shape, so it leaves out any part from a piezoelectric strain.", "The remaining notes are on the crystal's structure and ground state.", "In a wide-gap oxide of Ti, V, Nb, Ta, Mo or W, the gap in r²SCAN is typically 0 to 15% below the measured edge of absorption, by our tests."], "caution": "Some of these results are doubtful; see the notes after them.", "values": {"static_permittivity": 16.7, "electronic_permittivity": 4.51, "ionic_permittivity": 12.2, "refractive_index": 2.12, "principal_refractive_indices": [2.034, 2.109, 2.22], "birefringence": 0.186, "reflectance_below_the_gap": 0.129, "electronic_polarisability_Å3_per_formula_unit": 18.2, "static_permittivity_tensor": [[18.5, 0, 0], [0, 20.6, 0], [0, 0, 11.1]], "electronic_permittivity_tensor": [[4.93, 0, 0], [0, 4.45, 0], [0, 0, 4.14]], "born_charges_e": [{"site": "Ca", "mean": 2.51, "tensor": [[2.38, 0, 0], [0, 2.33, 0], [0, 0, 2.81]]}, {"site": "Zn", "mean": 2.25, "tensor": [[2.25, 0, 0], [0, 2.22, 0.21], [0, -0.31, 2.28]]}, {"site": "Ti", "mean": 4.96, "tensor": [[6.22, 0, 0], [0, 5.01, -0.66], [0, 0.15, 3.66]]}, {"site": "O1", "mean": -2.7, "tensor": [[-1.95, 0, 0], [0, -4.53, 0], [0, 0, -1.62]]}, {"site": "O2", "mean": -2.8, "tensor": [[-5.25, 0, 0], [0, -1.76, -0.12], [0, -0.07, -1.39]]}, {"site": "O3", "mean": -2.27, "tensor": [[-2.23, 0, 0], [0, -2.63, -0.3], [0, -0.33, -1.97]]}, {"site": "O4", "mean": -2.05, "tensor": [[-1.21, 0, 0], [0, -1.74, 0.24], [0, -0.05, -3.18]]}], "infrared_active_frequencies_cm-1": [125, 125, 125, 160, 183, 187, 203, 205, 215, 272, 273, 311, 320, 328, 353, 354, 358, 413, 450, 481, 482, 499, 528, 568, 612, 690, 714, 754], "permittivity_that_each_adds": [0.08, 0.12, 0.24, 0.01, 1.68, 0.0, 0.46, 0.69, 0.19, 0.25, 0.16, 0.35, 2.13, 0.02, 0.24, 3.13, 0.3, 0.06, 0.03, 0.56, 0.04, 0.24, 0.19, 0.0, 0.55, 0.03, 0.33, 0.14], "other_optical_frequencies_cm-1": [121, 153, 275, 490, 604], "highest_polar_longitudinal_frequency_cm-1": 833}, "structure": {"cell": {"a": 3.569, "b": 16.103, "c": 4.915}, "sites": [["Ca", "2a", 0, 0, 0], ["Zn", "4d", 0, 0.2799, 0.4422], ["Ti", "4d", 0, 0.389, 0.939], ["O", "2b", 0, 0.5, 0.8087], ["O", "4d", 0, 0.1166, 0.3151], ["O", "4d", 0, 0.2665, 0.8498], ["O", "4d", 0, 0.3985, 0.3032]], "relaxed_in": "r²SCAN", "starting_structure": "a calculated one from the Alexandria database"}, "ground_state": {"method": "r²SCAN", "program": "dft", "energy_above_hull_meV_per_atom": 58, "magnetic_order": "none"}, "notes_on_the_results": {"notes": ["The k-mesh may be coarse for the vibrations. It wasn't refined further, since a small error in their forces would change the static permittivity by under 4%.", "Of the 12.2 that the ions add to the mean permittivity, 3.13 comes from the vibration at 354 cm⁻¹ (kinetic energy 78% O and 13% Ti), 2.13 from that at 320 cm⁻¹ (49% Ti and 45% O) and 1.68 from that at 183 cm⁻¹ (56% Zn and 33% O). The lowest vibration that adds 0.1 or more is at 125 cm⁻¹ (53% Zn, 21% Ti, 13% O and 12% Ca), and adds 0.12. The polar vibrations' mean frequency, weighted by what each adds and taken over inverse squares, is 265 cm⁻¹.", "The lowest optical vibration's kinetic energy is 42% Ti, 40% Zn and 19% O, and the highest one's 94% O."]}, "run_times": {"this_property": ["r²SCAN DFPT Γ-point phonons, permittivity and Born charges with their ground state (12 atoms, 80 k-points, further k-points of its own for the field's response): 13 s on 16 vCPUs (AMD EPYC)."]}}